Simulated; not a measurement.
{"material": "P4/mmm NbRu(101) on P6₃/mmc Hf(10-11)", "family": "joints between two conductors", "design": {"substrate": "Hf", "film": "NbRu", "fit": 1}, "method": "One abrupt interface between two stoichiometric slabs in vacuum, at 0 K, with the film strained to the substrate. Indices are on the axes of each space group's standard setting. Each crystal was relaxed beforehand in r²SCAN+rVV10 in VASP. The learned potential PET-MAD ranked its faces and endings, and with D3 chose the arrangement, and but for magnetic metals and some other magnets set the film's thinning and inner displacements and each slab's far face, which DFT holds as they are. r²SCAN+rVV10 in our DFT code (PAW, 480 eV, dipole correction) relaxed up to 6 Å on each side of the interface, and the same atoms of each slab alone, for up to three pairs of endings. The values are those of the pair with the highest work of separation less the cost of its two cuts, which is the potential's less what the bare slabs gain in DFT.", "check_against_measurements": {"summary": "The works were compared with published values for 30 pairs. The 6 pairs of solid elements, whose values rest on estimated surface energies, were 0.27 J/m² off (root mean square), but the 24 of a metal on a carbide, nitride or boride, mostly measured as liquid drops and then raised by 28% (the median by which the solid metals' calculated surface energies exceed their liquids' measured surface tensions), were 1.3 J/m² too high on average, and their differences hardly beat predicting none (1.15 against 1.26 J/m²). The work functions of 41 faces, nearly all of elements, were 0.31 eV off, and 0.11 eV too low on average. Works between other compounds, and the distance, are unchecked. About a fifth of the library was added after this comparison: most of its magnets, ordered alloys and semimetals, every crystal of over 24 atoms, and those with Pr, Nd or a noble gas.", "properties": {"work of separation": {"bar": "missed, with an error in a change of 1.18 J/m², against a bar of 0.45 and 1.44 for predicting no change", "least_change_taken_as_resolved": "1.45 J/m²"}, "contact potential": {"bar": "missed, with an error in a change of 0.41 eV, against a bar of 0.30 and 0.82 for predicting no change", "least_change_taken_as_resolved": "0.45 eV"}}}, "warnings": ["Nothing tests whether the two crystals would react, or whether this interface could be grown. Other faces, endings or oxygen contents can give very different values."], "substrate": {"formula": "Hf", "space_group": "P6_3/mmc", "lattice_lengths_A": [3.183, 3.183, 5.022], "face": "(10-11)", "cells_in_the_ending": 1, "outer_planes_before_relaxing": "Hf, Hf at 0.4 Å, Hf at 2.4 Å, Hf at 2.8 Å", "bare_work_function_eV": 4.02}, "film": {"formula": "NbRu", "space_group": "P4/mmm", "lattice_lengths_A": [3.039, 3.039, 3.399], "face": "(101)", "cells_in_the_ending": 1, "outer_planes_before_relaxing": "NbRu, NbRu at 2.3 Å", "note": "The lattice lengths are the unstrained crystal's, and the bare levels the strained film's.", "bare_work_function_eV": 4.49}, "fit": "4 cells of NbRu(101) on 3 of Hf(10-11), with [010] along [2-1-1-3], in 54.7 Å² and 78 atoms; the film is strained by +2.1% and −3.4% in the plane and +0.9% along its normal", "values": {"work_of_separation_J_per_m2": 4.28, "shortest_distance_across_A": 2.61, "contact_potential_eV": 0.46}, "standard_errors": {}, "definitions": {"work_of_separation_J_per_m2": "The energy to part the interface into two relaxed slabs, with the film still strained.", "shortest_distance_across_A": "The shortest distance between an atom of the substrate and one of the film.", "contact_potential_eV": "The film's work function less the substrate's, on the bare faces that join."}, "search": ["the learned potential PET-MAD, with D3's dispersion, relaxed 32 placings, and has a work of separation of 4.68 J/m² for this one", "Hf ends, before relaxing and in one cell of its face, in Hf, Hf at 0.4 Å, Hf at 2.4 Å, Hf at 2.8 Å", "NbRu ends, before relaxing and in one cell of its face, in NbRu, NbRu at 2.3 Å"], "other_endings": [], "bonding": "shortest distance across 2.61 Å (Ru–Hf, the film's atom first); contacts within 1.17 times their covalent radii and 0.7 Å of both atoms' shortest: Ru–Hf 14.6 per nm² at 2.61–3.38 Å, Nb–Hf 18.3 per nm² at 2.82–3.37 Å", "structure": {"cell_A": [[1.591, 5.729, 0.0], [-9.548, 0.0, 0.0], [0.0, 0.0, 38.4]], "symbols": "Hf Hf Hf Hf Hf Hf Hf Hf Hf Hf Hf Hf Hf Hf Hf Hf Hf Hf Hf Hf Hf Hf Hf Hf Hf Hf Hf Hf Hf Hf Nb Ru Nb Ru Nb Ru Nb Ru Nb Ru Nb Ru Nb Ru Nb Ru Nb Ru Nb Ru Nb Ru Nb Ru Nb Ru Nb Ru Nb Ru Nb Ru Nb Ru Nb Ru Nb Ru Nb Ru Nb Ru Nb Ru Nb Ru Nb Ru", "substrate_atoms": 30, "positions_from_the_learned_potential_A": [[-6.36, 1.16, 7.38], [-6.37, 4.31, 7.74], [-4.77, 2.43, 9.63], [-4.78, 5.52, 10.1], [-6.37, 3.73, 12.11], [-4.77, 1.09, 12.52], [-4.73, 5.05, 14.6], [-6.35, 2.4, 14.99], [-4.77, 0.6, 17.19], [-4.68, 3.59, 17.36], [-3.18, 1.16, 7.38], [-3.19, 4.31, 7.74], [-1.59, 2.43, 9.63], [-1.59, 5.52, 10.1], [-3.18, 3.73, 12.11], [-1.59, 1.09, 12.52], [-1.6, 5.08, 14.49], [-3.22, 2.37, 14.9], [-1.57, 0.77, 16.97], [-1.56, 3.83, 17.13], [0.0, 1.16, 7.38], [-0.0, 4.31, 7.74], [-7.95, 2.43, 9.63], [-7.96, 5.52, 10.1], [0.0, 3.73, 12.11], [-7.96, 1.09, 12.52], [-7.98, 5.03, 14.57], [0.02, 2.37, 14.89], [-8.01, 0.49, 16.97], [-8.07, 3.68, 17.35], [-3.71, 0.39, 31.02], [-4.68, 5.4, 30.78], [-5.91, 1.13, 28.67], [-2.49, 4.65, 28.86], [-4.18, 0.46, 26.42], [-5.18, 5.48, 26.42], [-7.01, 1.19, 24.25], [-3.63, 4.84, 23.99], [-4.84, 0.5, 21.84], [-5.82, 5.55, 21.9], [-6.94, 1.41, 19.5], [-3.58, 4.78, 19.61], [-7.29, 4.69, 31.02], [-0.3, 3.96, 30.78], [0.06, 5.43, 28.67], [-7.66, 3.22, 28.86], [-7.76, 4.76, 26.42], [-0.8, 4.04, 26.42], [-1.04, 5.48, 24.24], [0.73, 3.4, 23.99], [1.13, 4.83, 21.85], [-1.49, 4.07, 21.88], [-1.02, 5.4, 19.51], [0.68, 3.31, 19.8], [-2.92, 3.26, 31.02], [-5.47, 2.53, 30.78], [-5.12, 3.99, 28.67], [-3.29, 1.78, 28.86], [-3.39, 3.33, 26.42], [-5.97, 2.61, 26.42], [-6.22, 4.06, 24.25], [-4.44, 1.97, 23.98], [-4.06, 3.38, 21.86], [-6.63, 2.66, 21.89], [-6.24, 4.27, 19.65], [-4.41, 1.92, 19.68], [-8.09, 1.83, 31.02], [-1.1, 1.1, 30.78], [-0.74, 2.56, 28.67], [-8.46, 0.35, 28.86], [-8.56, 1.9, 26.42], [-1.6, 1.18, 26.42], [-1.85, 2.62, 24.24], [-0.06, 0.54, 24.02], [0.32, 1.91, 21.87], [-2.27, 1.19, 21.88], [-1.89, 2.5, 19.58], [-0.05, 0.48, 19.56]], "relaxed_positions_A": [[-6.36, 1.16, 7.38], [-6.37, 4.31, 7.74], [-4.77, 2.43, 9.63], [-4.78, 5.52, 10.1], [-6.37, 3.73, 12.11], [-4.77, 1.09, 12.52], [-4.74, 5.05, 14.61], [-6.34, 2.41, 14.96], [-4.78, 0.59, 17.21], [-4.69, 3.58, 17.36], [-3.18, 1.16, 7.38], [-3.19, 4.31, 7.74], [-1.59, 2.43, 9.63], [-1.59, 5.52, 10.1], [-3.18, 3.73, 12.11], [-1.59, 1.09, 12.52], [-1.59, 5.07, 14.48], [-3.19, 2.4, 14.9], [-1.53, 0.76, 17.01], [-1.53, 3.84, 17.16], [0.0, 1.16, 7.38], [-0.0, 4.31, 7.74], [-7.95, 2.43, 9.63], [-7.96, 5.52, 10.1], [0.0, 3.73, 12.11], [-7.96, 1.09, 12.52], [-7.97, 5.04, 14.57], [0.03, 2.39, 14.88], [-7.98, 0.52, 16.96], [-8.02, 3.69, 17.33], [-3.8, 0.35, 31.02], [-4.76, 5.35, 30.78], [-6.0, 1.09, 28.67], [-2.58, 4.61, 28.86], [-4.27, 0.42, 26.42], [-5.26, 5.43, 26.42], [-7.01, 1.22, 24.26], [-3.64, 4.85, 24.02], [-4.82, 0.52, 21.87], [-5.82, 5.58, 21.91], [-6.92, 1.42, 19.53], [-3.61, 4.81, 19.63], [-7.38, 4.65, 31.02], [-0.39, 3.92, 30.78], [-0.03, 5.38, 28.67], [-7.75, 3.17, 28.86], [-7.85, 4.72, 26.42], [-0.89, 4.0, 26.42], [-1.04, 5.5, 24.24], [0.72, 3.41, 24.02], [1.14, 4.84, 21.87], [-1.49, 4.09, 21.88], [-1.04, 5.41, 19.56], [0.69, 3.3, 19.76], [-3.0, 3.21, 31.02], [-5.56, 2.49, 30.78], [-5.2, 3.95, 28.67], [-3.37, 1.74, 28.86], [-3.47, 3.28, 26.42], [-6.06, 2.57, 26.42], [-6.22, 4.09, 24.25], [-4.45, 1.97, 24.01], [-4.06, 3.4, 21.89], [-6.62, 2.67, 21.9], [-6.24, 4.28, 19.69], [-4.41, 1.94, 19.69], [-8.18, 1.78, 31.02], [-1.18, 1.06, 30.78], [-0.83, 2.52, 28.67], [-8.54, 0.31, 28.86], [-8.65, 1.85, 26.42], [-1.68, 1.14, 26.42], [-1.85, 2.64, 24.25], [-0.06, 0.54, 24.04], [0.34, 1.96, 21.89], [-2.24, 1.21, 21.9], [-1.91, 2.51, 19.62], [-0.05, 0.48, 19.59]], "largest_force_eV_per_A": 0.028}, "run_times": ["structure search with the learned potential PET-MAD and D3 (78 atoms): 104 s on 16 vCPUs (AMD EPYC).", "r²SCAN+rVV10 relaxation of a slab in our DFT code, 3 runs (30 to 78 atoms): 74 to 316 s each on 16 vCPUs (AMD EPYC).", "r²SCAN+rVV10 single point of a slab in our DFT code, 3 runs (30 to 78 atoms): 56 to 292 s each on 16 vCPUs (AMD EPYC, Intel Xeon)."]}